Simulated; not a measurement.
{"step": "Cu(P(CH3)3)* → Cu* + P(CH3)3*", "face": "η₂-CuAl(001)", "about": "Part of a network of reactions for the thermal atomic layer deposition of CuAl on itself. The slab was cut from the crystal at rev-vdW-DF2's lattice (a = 12.064, b = 4.085, c = 6.914 Å), and is 11.3 Å thick, with its lowest 70% of atoms held and Al and Cu outermost. That cell is monoclinic, with β = 124.9°. In rev-vdW-DF2 it had the lowest surface energy of 43 endings of 6 low-index faces that aren't polar, each in its smallest cell, at chemical potentials midway between those of the film's equilibria with its two neighbouring solids. In rev-vdW-DF2's tests of this slab with Cl, CO and an adatom, a finer k-mesh than the energies' moved an energy of adsorption by up to 0.02 eV (1.6%), a wider cell (where the site was the same) by 0.01 eV (1.1%), and more held layers by 0.05 eV (3.6%), where the percentages are of those energies' mean size. The film is taken to be this form of the crystal, though it may grow in another, or be amorphous.", "method": "Plane-wave PAW DFT in our DFT code. rev-vdW-DF2 made the structures and vibrations, from starts that learned potentials proposed, and r²SCAN+rVV10, optB88-vdW and RPBE are single points on those structures. optB88-vdW is close kin to rev-vdW-DF2, so their agreement shows little, and RPBE has no dispersion, so it binds large fragments too weakly. A star marks what is adsorbed. Each fragment is alone in its cell on a clean face, where a film that grows is crowded and rough. Energies are electronic, with no zero-point energy unless they say so. The slab is Al60Cu55, with its lowest 80 atoms held, in a cell of 1.23 nm² by 30 Å, with a dipole correction. Its k-mesh is 2×2 shifted for structures and 3×3 shifted for energies, which are extrapolated from a Gaussian smearing of 0.2 eV. Each energy had a search for lower electronic states. rev-vdW-DF2's also tested for a magnet, and the other methods have spin only where it found one. Wavenumbers are with the slab held still, so by the reduced mass the stretch of a bond to one of its atoms is too low, by up to about half where that atom is much the lighter. Reactants and products are each at their lowest found, and apart, from runs that aren't among those timed here. Atoms count as bonded within 1.22 times the sum of their covalent radii plus 0.1 Å, and hollows of different stacking aren't told apart.", "search": "The learned potential PET-MAD began 18 scans and 40 guesses with the bonds half made, and refined the lowest, which it also tried at 24 other places. Another learned potential climbed from 32 copies of the lowest tops. DFT tried 2 of the lowest paths, and a lower one may exist. Moves between sites and conformers are taken to be faster than the step. One calculator jumped between all these structures, which is the likely cause of any warning on its trajectory's energy.", "known_errors": ["Against 15 barriers of small molecules on Ru, Rh, Ir and NiAl, derived from measurements (three are those of functionals that match molecular beams, one of them RPBE), the mean absolute error was 0.41 eV (46% of the mean size) in rev-vdW-DF2, 0.50 (55%) in r²SCAN+rVV10, 0.35 (39%) in optB88-vdW and 0.16 (18%) in RPBE. On average rev-vdW-DF2 put the 7 from the gas 0.56 eV (77%) too low, the 5 splittings on the surface 0.29 eV (31%) too low and the 3 recombinations 0.28 eV (22%) too high. In rev-vdW-DF2, 29 differences between them of over 0.2 eV (0.87 on average) were 58% off, and 86% had the right sign. So rev-vdW-DF2 missed our pass mark (0.2 eV and 25%, with differences under 50% off and 85% right in sign). RPBE met it. Trends between faces are barely tested. No measured case had a halogen, a precursor or a large ligand, or was on Mo or a silicide.", "In all 26 whole reactions that were checked against tabulated enthalpies (of metal halides, carbonyls and RuO₄), all four methods put the way from the gaseous precursor to the film too far uphill, by a mean 1.6 to 1.9 eV a molecule (47% to 57% of the mean size). Their spread doesn't show this error, and how it's shared among the steps is unknown.", "A random 162 steps were searched again on PET-MAD alone, about three times as hard and from another seed. In rev-vdW-DF2 its top was over 0.1 eV lower (about 14% of a typical barrier) in 24, and that much higher in 11. Only 10 of the lower ones were converged saddles that lead to the products, and those were at most 0.5 eV lower.", "As a test of the program alone, VASP made r²SCAN+rVV10 single points on the same structures for 1099 steps of smaller fragments without spin. Its barriers differed from our DFT code's by a mean 0.004 eV (0.6% of their mean size), and by at most 0.03."], "outcome": "The top is a saddle that was converged on DFT's forces, with a negative curvature along its mode. DFT relaxations from its two sides gave the structures before and after it. Those could stop at 0.05 eV/Å, so either may be a shelf and no true minimum. The Cu–P distance is already 3.10 Å in the minimum before this saddle, which is past what counts as a bond. DFT also followed that first stretch, and its top lies 0.33 eV lower in rev-vdW-DF2.", "top_above_the_reactants_eV": {"rev-vdW-DF2": 0.83, "r²SCAN+rVV10": 0.99, "optB88-vdW": 0.77, "RPBE": 0.99, "range": "0.22 eV, 25% of their mean size (0.22 eV without RPBE)"}, "reaction_energy_eV": {"rev-vdW-DF2": 0.34, "r²SCAN+rVV10": 0.5, "optB88-vdW": 0.28, "RPBE": 0.43, "range": "0.22 eV, 57% of their mean size (0.22 eV without RPBE)", "signs": "agree"}, "rates": {"about": "By transition-state theory, at kT/h over the highest in free energy of the top and the two sides, with no tunnelling, diffusion or count of equivalent paths. Where two fragments meet, a constant is per site, and is to be multiplied by both coverages. The adsorbate's atoms vibrate harmonically on a rigid slab, with imaginary modes and those under 50 cm⁻¹ raised to that, which understates the entropy of what is loosely bound.", "°C": [200, 300, 400], "forward": {"rev-vdW-DF2_zero_point_change_to_the_top_eV": -0.02, "rev-vdW-DF2_prefactor_over_the_top_at_300_°C_per_s": "2.9e+12", "log10_rate_constant_per_s": {"rev-vdW-DF2": [3.8, 5.4, 6.4], "r²SCAN+rVV10": [2.1, 4.0, 5.2], "optB88-vdW": [4.4, 5.8, 6.8], "RPBE": [2.1, 3.9, 5.2], "range": [2.3, 1.9, 1.6], "range_without_RPBE": [2.3, 1.8, 1.6]}}, "backward": {"rev-vdW-DF2_zero_point_change_to_the_top_eV": -0.01, "rev-vdW-DF2_prefactor_over_the_top_at_300_°C_per_s": "2.6e+12", "log10_rate_constant_per_s": {"rev-vdW-DF2": [7.3, 8.2, 8.8], "r²SCAN+rVV10": [7.3, 8.2, 8.8], "optB88-vdW": [7.3, 8.2, 8.8], "RPBE": [6.5, 7.6, 8.3], "range": [0.8, 0.6, 0.5], "range_without_RPBE": [0.0, 0.0, 0.0]}}}, "in_rev-vdW-DF2": {"apart": {"Cu(P(CH3)3)*": "Cu to 3 Al and 2 Cu", "Cu*": "Cu to 3 Al and 2 Cu", "P(CH3)3*": "P to 1 Al"}, "along_the_path": {"before": {"eV_against_the_top_on_the_structures_mesh": -0.34, "parting_Cu1–P6_Å": 3.1, "bonded": "Cu to 3 Al and 2 Cu; P to 1 Al"}, "top": {"eV_against_the_top_on_the_structures_mesh": 0.0, "parting_Cu1–P6_Å": 3.75, "bonded": "Cu to 2 Al and 2 Cu; P to 1 Al"}, "after": {"eV_against_the_top_on_the_structures_mesh": -0.54, "parting_Cu1–P6_Å": 4.74, "bonded": "Cu to 3 Al and 2 Cu; P to 1 Al"}}, "at_the_top": {"bonds_to_the_slab_Å": {"Cu1–Al(s)": [2.35, 2.37], "Cu1–Cu(s)": [2.63, 2.69], "P6–Al(s)": [2.48]}, "own_bonds_Å": {"C2–P6": 1.83, "P6–C7": 1.83, "P6–C11": 1.83}, "bader_charge_e": -0.79, "bader_charges_e": {"Cu1": -0.68, "C2": -0.54, "P6": 1.25, "C7": -0.54, "C11": -0.54}, "work_function_eV": {"clean": 4.09, "with_it": 3.27}, "d_band_centre_of_the_bonded_atoms_when_clean_eV": -3.82, "largest_move_of_a_slab_atom_Å": 0.37, "wavenumbers_cm-1": "60i 40 50 60 128 139 147 148 166 174 201 216 240 246 309 643 712 716 771 820 822 929 932 938 1263 1264 1285 1382 1393 1396 1398 1403 1415 2927 2929 2937 3004 3013 3018 3019 3021 3026", "structure_Å": "Cu1 0.00 0.00 1.11; C2 2.13 -1.94 3.33; H3 2.34 -2.04 4.41; H4 1.12 -1.53 3.18; H5 2.17 -2.92 2.85; P6 3.36 -0.82 2.56; C7 3.20 0.72 3.53; H8 3.99 1.42 3.22; H9 3.27 0.52 4.60; H10 2.23 1.18 3.30; C11 4.95 -1.52 3.15; H12 4.95 -1.62 4.24; H13 5.77 -0.87 2.82; H14 5.10 -2.52 2.70; Cu(s) 1.32 0.11 -1.23; Cu(s) -1.29 -0.23 -1.17; Al(s) -0.05 1.98 -0.17; Al(s) 0.07 -2.08 0.02; Al(s) 3.40 -0.33 0.13"}}, "run_times": ["a search for a fragment's poses with the learned potential PET-MAD (129 atoms): 800 s on 16 vCPUs (AMD EPYC).", "a search for a step's saddles with the learned potential PET-MAD (129 atoms): 2,925 s on 16 vCPUs (Intel Xeon).", "rev-vdW-DF2 search for a saddle and its ends in our DFT code, with the learned potential PET-MAD choosing the steps, 3 runs (129 atoms): 695 to 5,695 s each on 16 vCPUs (AMD EPYC, Intel Xeon).", "rev-vdW-DF2 relaxation of a slab in our DFT code (115 atoms): 109 s on 16 vCPUs (Intel Xeon).", "rev-vdW-DF2 single point on a slab in our DFT code, with a search for lower electronic states, 3 runs (115 to 129 atoms): 36 to 1,074 s each on 16 vCPUs (AMD EPYC, Intel Xeon).", "r²SCAN+rVV10 single point on a slab in our DFT code, with a search for lower electronic states, 2 runs (115 to 129 atoms): 228 to 259 s each on 16 vCPUs (AMD EPYC).", "optB88-vdW single point on a slab in our DFT code, with a search for lower electronic states, 2 runs (115 to 129 atoms): 105 to 135 s each on 16 vCPUs (AMD EPYC, Intel Xeon).", "RPBE single point on a slab in our DFT code, with a search for lower electronic states, 2 runs (115 to 129 atoms): 61 to 85 s each on 16 vCPUs (AMD EPYC).", "searches for saddles and their ends with a learned potential, and not DFT (129 atoms): 32 s on one shared H100.", "rev-vdW-DF2 force constants of an adsorbate by finite differences in our DFT code, 3 runs (129 atoms): 599 to 866 s each on 16 vCPUs (AMD EPYC)."]}